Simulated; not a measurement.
{"formula": "LaYPdCu", "space_group": "Amm2", "property": "orbital make-up of the electronic states", "method": {"name": "r²SCAN, with Löwdin's projections of the states", "program": "our DFT code", "known_error": "In our tests on 61 crystals, our DFT code and VASP agreed within 0.05 eV on a centre and 1 point on a share nine times in ten, but another choice of orbitals often changes a share by 10 to 60% of itself, and typically moves a centre by 0.1 eV, or by 0.3 for an early metal's d and 0.7 for a metal's p."}, "notes": ["Our DFT code projects the states on free atoms' orbitals, made orthogonal by Löwdin's method, and our own script averages over energy, so counts and shares are approximate.", "A shell's centre is the mean energy of the middle 80% of its filled states, over all its element's atoms, and its marks are the means around their 10% and 90% points. Its count includes its share of the bonds, so a formally empty shell has one too.", "Energies are from the Fermi level, and states are counted down to −12 eV, or −17 for La 5d and Y 4d. A shell may have gaps between its marks, so its centre is a mean and needn't be a level. Weight in a distant band can pull a mark far out, and the centre too.", "Densities of states are of both spins, and are converged to about 5%, except beside narrow peaks and in dips. Those at the Fermi level are averaged over about 0.1 eV, so beside a steep edge they take in its tail.", "The rest of the states lies in shells that aren't named, such as most elements' outer s, or in no orbital, as between the atoms. Most metals' empty p shells aren't projected on, so their neighbours' counts and shares take in part of that weight.", "The d shells of La and Y are wide enough to take in part of the neighbours' states, so their weight in the filled states and at the Fermi level can be too high.", "The f shell of La is empty in the free atom, so its count is mixed in from other states, and its weight in the filled states and at the Fermi level depends much on the projection."], "structure": {"cell": {"a": 4.563, "b": 3.901, "c": 10.668}, "sites": [["La", "2a", 0, 0, 0], ["Y", "2b", 0.5, 0, 0.2748], ["Pd", "2b", 0.5, 0, 0.5664], ["Cu", "2a", 0, 0, 0.7176]], "relaxed_in": "r²SCAN", "starting_structure": "a calculated one from the Alexandria database"}, "values": {"filled_shells": {"La 5d": {"electrons_per_atom": 2.3, "centre_eV": -2.06, "lower_mark_eV": -4.2, "upper_mark_eV": -0.2}, "La 4f": {"electrons_per_atom": 0.2, "centre_eV": -1.93, "lower_mark_eV": -3.9, "upper_mark_eV": -0.1}, "Y 4d": {"electrons_per_atom": 1.9, "centre_eV": -1.86, "lower_mark_eV": -4.1, "upper_mark_eV": -0.2}, "Pd 4d": {"electrons_per_atom": 9.2, "centre_eV": -3.51, "lower_mark_eV": -4.2, "upper_mark_eV": -2.6}, "Cu 3d": {"electrons_per_atom": 9.7, "centre_eV": -3.18, "lower_mark_eV": -3.9, "upper_mark_eV": -2.7}}, "states_at_the_fermi_level_per_eV_per_atom": 0.82, "mean_states_per_eV_per_atom_in_ranges_from_the_fermi_level": {"−1.5 to 0 eV": 0.5, "−0.3 to 0 eV": 0.72, "0 to 0.3 eV": 0.77, "0 to 1.5 eV": 1.03}, "shares_at_the_fermi_level_percent": {"Y 4d": 36, "La 5d": 31, "La 4f": 4, "Pd 4d": 3, "Cu 3d": 3, "the rest": 23}, "states_at_the_fermi_level_per_eV_per_atom_of_its_element": {"La 5d": 1.04, "La 4f": 0.14, "Y 4d": 1.18, "Pd 4d": 0.099, "Cu 3d": 0.084}}, "ground_state": {"method": "r²SCAN", "program": "our DFT code", "energy_above_hull_meV_per_atom": 20, "magnetic_order": "none"}, "notes_on_the_results": {"notes": ["Within 1.5 eV of the Fermi level the density of states, per eV and atom and averaged over about 0.1 eV, is highest (1.48) at +1.40 eV. Within 1.5 eV of the Fermi level it is lowest (0.063) at the lower end of that range."]}, "run_times": {"this_property": ["Our DFT code, r²SCAN single point with density of states (4 atoms, 800 k-points, 4,860-point k-mesh for the density of states): 31 s on 16 vCPUs (AMD EPYC)."]}}